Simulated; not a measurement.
{"formula": "ScZrAuZn", "space_group": "Pmm2", "property": "orbital make-up of the electronic states", "method": {"name": "r²SCAN, with Löwdin's projections of the states", "program": "our DFT code", "known_error": "In our tests on 61 crystals, our DFT code and VASP agreed within 0.05 eV on a centre and 1 point on a share nine times in ten, but another choice of orbitals often changes a share by 10 to 60% of itself, and typically moves a centre by 0.1 eV, or by 0.3 for an early metal's d and 0.7 for a metal's p."}, "notes": ["Our DFT code projects the states on free atoms' orbitals, made orthogonal by Löwdin's method, and our own script averages over energy, so counts and shares are approximate.", "A shell's centre is the mean energy of the middle 80% of its filled states, over all its element's atoms, and its marks are the means around their 10% and 90% points. Its count includes its share of the bonds, so a formally empty shell has one too.", "In our tests against measurement (in arXiv:1505.05245 and arXiv:2007.11150), r²SCAN put the d states of Zn and Cd 1.6 to 3.2 eV too high.", "Energies are from the Fermi level, and states are counted down to −12 eV, or −17 for Sc 3d, Zr 4d and Zn 3d. A shell may have gaps between its marks, so its centre is a mean and needn't be a level. Weight in a distant band can pull a mark far out, and the centre too.", "Densities of states are of both spins, and are converged to about 5%, except beside narrow peaks and in dips. Those at the Fermi level are averaged over about 0.1 eV, so beside a steep edge they take in its tail.", "The rest of the states lies in shells that aren't named, such as most elements' outer s, or in no orbital, as between the atoms. Most metals' empty p shells aren't projected on, so their neighbours' counts and shares take in part of that weight.", "The d shell of Sc is wide enough to take in part of the neighbours' states, so its weight in the filled states and at the Fermi level can be too high.", "These states are calculated without spin–orbit coupling, which would split Au 5d.", "The remaining notes are on the crystal's structure and ground state.", "r²SCAN can give a metal moments that are too large, or that the real one lacks, and can choose the wrong order."], "caution": "The crystal's structure or ground state is in some doubt; see the notes after the results.", "values": {"filled_shells": {"Sc 3d": {"electrons_per_atom": 2.0, "centre_eV": -2.09, "lower_mark_eV": -5.7, "upper_mark_eV": -0.3}, "Zr 4d": {"electrons_per_atom": 3.3, "centre_eV": -1.85, "lower_mark_eV": -5.4, "upper_mark_eV": -0.3}, "Au 5d": {"electrons_per_atom": 9.5, "centre_eV": -5.26, "lower_mark_eV": -6.0, "upper_mark_eV": -4.1}, "Zn 3d": {"electrons_per_atom": 9.9, "centre_eV": -7.34, "lower_mark_eV": -7.5, "upper_mark_eV": -7.2}}, "states_at_the_fermi_level_per_eV_per_atom": 0.54, "mean_states_per_eV_per_atom_in_ranges_from_the_fermi_level": {"−1.5 to 0 eV": 0.69, "−0.3 to 0 eV": 0.7, "0 to 0.3 eV": 0.58, "0 to 1.5 eV": 0.86}, "shares_at_the_fermi_level_percent": {"Zr 4d": 39, "Sc 3d": 30, "Au 5d": 5, "the rest": 25}, "states_at_the_fermi_level_per_eV_per_atom_of_its_element": {"Sc 3d": 0.66, "Zr 4d": 0.85, "Au 5d": 0.1, "Zn 3d": 0.01}}, "structure": {"cell": {"a": 3.343, "b": 6.745, "c": 6.742}, "sites": [["Sc", "2g", 0, 0.2409, 0], ["Zr", "2g", 0, 0.2663, 0.4891], ["Au", "1c", 0.5, 0, 0.7386], ["Au", "1d", 0.5, 0.5, 0.7869], ["Zn", "1c", 0.5, 0, 0.2603], ["Zn", "1d", 0.5, 0.5, 0.2239]], "relaxed_in": "r²SCAN", "starting_structure": "a calculated one from the Alexandria database"}, "ground_state": {"method": "r²SCAN", "program": "our DFT code", "energy_above_hull_meV_per_atom": 69, "magnetic_order": "antiferromagnetic", "kind_of_order_is_decided_in_this_method": false}, "notes_on_the_results": {"notes": ["Within 1.5 eV of the Fermi level the density of states, per eV and atom and averaged over about 0.1 eV, is highest (1.27) at +1.35 eV. Within 1.5 eV of the Fermi level it is lowest (0.53) at the lower end of that range.", "The remaining notes are on the crystal's structure and ground state.", "The crystal's relaxation began in space group P4mm with 4 atoms in the primitive cell, and didn't keep that symmetry.", "The magnetic order is undecided, since the lowest states are too close to rank with confidence."]}, "run_times": {"this_property": ["Our DFT code, r²SCAN single point with density of states (16 atoms, 176 k-points, 980-point k-mesh for the density of states, spin-polarised): 2.1 min on 16 vCPUs (AMD EPYC)."]}}